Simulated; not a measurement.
{"step": "Ru(cyclo[C(CHCH3)CHCHCHCHCH])* → Ru* + cyclo[C(CHCH3)CHCHCHCHCH]*", "face": "Ru(10-11)", "about": "Part of a network of reactions for the thermal atomic layer deposition of Ru on itself. The slab was cut from the crystal at rev-vdW-DF2's lattice (a = 2.711, c = 4.276 Å), and is 6.5 Å thick, with its lowest 50% of atoms held. In rev-vdW-DF2 its surface energy is 10% above that of the lowest face that was tried, (0001). In rev-vdW-DF2's tests of this slab with Cl, CO and an adatom, a finer k-mesh than the energies' moved an energy of adsorption by up to 0.02 eV (1.0%), a wider cell (where the site was the same) by 0.008 eV (0.4%), and more held layers by 0.09 eV (4.8%), where the percentages are of those energies' mean size.", "method": "Plane-wave PAW DFT in our DFT code. rev-vdW-DF2 made the structures and vibrations, from starts that learned potentials proposed, and r²SCAN+rVV10, optB88-vdW and RPBE are single points on those structures. optB88-vdW is close kin to rev-vdW-DF2, so their agreement shows little, and RPBE has no dispersion, so it binds large fragments too weakly. A star marks what is adsorbed. Each fragment is alone in its cell on a clean face, where a film that grows is crowded and rough. Energies are electronic, with no zero-point energy unless they say so. The slab is Ru56, with its lowest 28 atoms held, in a cell of 0.93 nm² by 25 Å, with a dipole correction. Its k-mesh is 2×2 shifted for structures and 3×3 for energies, which are extrapolated from a Gaussian smearing of 0.2 eV. Each energy had a search for lower electronic states. rev-vdW-DF2's also tested for a magnet, and the other methods have spin only where it found one. Wavenumbers are with the slab held still, so by the reduced mass the stretch of a bond to one of its atoms is too low, by up to about half where that atom is much the lighter. Reactants and products are each at their lowest found, and apart, from runs that aren't among those timed here. Atoms count as bonded within 1.22 times the sum of their covalent radii plus 0.1 Å, and hollows of different stacking aren't told apart.", "search": "The learned potential PET-MAD began 32 scans, and refined the lowest, which it also tried at 24 other places. Another learned potential climbed from 32 copies of the lowest tops. DFT tried 4 of the lowest paths, and a lower one may exist. Moves between sites and conformers are taken to be faster than the step. One calculator jumped between all these structures, which is the likely cause of any warning on its trajectory's energy.", "known_errors": ["Against 15 barriers of small molecules on Ru, Rh, Ir and NiAl, derived from measurements (three are those of functionals that match molecular beams, one of them RPBE), the mean absolute error was 0.41 eV (46% of the mean size) in rev-vdW-DF2, 0.50 (55%) in r²SCAN+rVV10, 0.35 (39%) in optB88-vdW and 0.16 (18%) in RPBE. On average rev-vdW-DF2 put the 7 from the gas 0.56 eV (77%) too low, the 5 splittings on the surface 0.29 eV (31%) too low and the 3 recombinations 0.28 eV (22%) too high. In rev-vdW-DF2, 29 differences between them of over 0.2 eV (0.87 on average) were 58% off, and 86% had the right sign. So rev-vdW-DF2 missed our pass mark (0.2 eV and 25%, with differences under 50% off and 85% right in sign). RPBE met it. Trends between faces are barely tested. No measured case had a halogen, a precursor or a large ligand, or was on Mo or a silicide.", "In all 26 whole reactions that were checked against tabulated enthalpies (of metal halides, carbonyls and RuO₄), all four methods put the way from the gaseous precursor to the film too far uphill, by a mean 1.6 to 1.9 eV a molecule (47% to 57% of the mean size). Their spread doesn't show this error, and how it's shared among the steps is unknown.", "A random 162 steps were searched again on PET-MAD alone, about three times as hard and from another seed. In rev-vdW-DF2 its top was over 0.1 eV lower (about 14% of a typical barrier) in 24, and that much higher in 11. Only 10 of the lower ones were converged saddles that lead to the products, and those were at most 0.5 eV lower.", "As a test of the program alone, VASP made r²SCAN+rVV10 single points on the same structures for 1099 steps of smaller fragments without spin. Its barriers differed from our DFT code's by a mean 0.004 eV (0.6% of their mean size), and by at most 0.03."], "outcome": "The top is a saddle that was converged on DFT's forces, with a negative curvature along its mode. DFT relaxations from its two sides gave the structures before and after it. Those could stop at 0.05 eV/Å, so either may be a shelf and no true minimum.", "top_above_the_reactants_eV": {"r²SCAN+rVV10": 1.2, "optB88-vdW": 1.08, "RPBE": 1.24}, "reaction_energy_eV": {"rev-vdW-DF2": -0.2, "r²SCAN+rVV10": -0.17, "optB88-vdW": -0.23, "RPBE": -0.14, "range": "0.09 eV, 49% of their mean size (0.06 eV without RPBE)", "signs": "agree"}, "rates": {"about": "By transition-state theory, at kT/h over the highest in free energy of the top and the two sides, with no tunnelling, diffusion or count of equivalent paths. Where two fragments meet, a constant is per site, and is to be multiplied by both coverages. The adsorbate's atoms vibrate harmonically on a rigid slab, with imaginary modes and those under 50 cm⁻¹ raised to that, which understates the entropy of what is loosely bound.", "°C": [200, 300, 400], "forward": {"rev-vdW-DF2_zero_point_change_to_the_top_eV": -0.01, "rev-vdW-DF2_prefactor_over_the_top_at_300_°C_per_s": "3.3e+12", "log10_rate_constant_per_s": {"rev-vdW-DF2": [0.9, 2.9, 4.3], "r²SCAN+rVV10": [-0.1, 2.1, 3.7], "optB88-vdW": [1.1, 3.1, 4.5], "RPBE": [-0.6, 1.7, 3.3], "range": [1.7, 1.4, 1.2], "range_without_RPBE": [1.2, 1.0, 0.8]}}, "backward": {"rev-vdW-DF2_zero_point_change_to_the_top_eV": -0.01, "rev-vdW-DF2_prefactor_over_the_top_at_300_°C_per_s": "2.9e+12", "log10_rate_constant_per_s": {"rev-vdW-DF2": [-1.4, 1.0, 2.7], "r²SCAN+rVV10": [-2.0, 0.5, 2.3], "optB88-vdW": [-1.4, 1.0, 2.7], "RPBE": [-2.3, 0.3, 2.1], "range": [0.9, 0.7, 0.6], "range_without_RPBE": [0.6, 0.5, 0.4]}}}, "in_rev-vdW-DF2": {"apart": {"Ru(cyclo[C(CHCH3)CHCHCHCHCH])*": "Ru to 5 Ru; C to 1 Ru (×5); C to 2 Ru", "Ru*": "Ru to 4 Ru", "cyclo[C(CHCH3)CHCHCHCHCH]*": "C to 1 Ru (×6)"}, "along_the_path": {"before": {"eV_against_the_top_on_the_structures_mesh": -1.01, "parting_Ru1–C11_Å": 2.1, "bonded": "Ru to 4 Ru; C to 1 Ru (×5)"}, "top": {"eV_against_the_top_on_the_structures_mesh": 0.0, "parting_Ru1–C11_Å": 3.32, "bonded": "Ru to 4 Ru; C to 1 Ru (×6)"}, "after": {"eV_against_the_top_on_the_structures_mesh": -0.23, "parting_Ru1–C11_Å": 3.93, "bonded": "Ru to 3 Ru; C to 1 Ru (×6)"}}, "at_the_top": {"bonds_to_the_slab_Å": {"Ru1–Ru(s)": [2.31, 2.37, 2.93, 2.94], "C6–Ru(s)": [2.19], "C9–Ru(s)": [2.16], "C11–Ru(s)": [2.28], "C13–Ru(s)": [2.2], "C15–Ru(s)": [2.37], "C17–Ru(s)": [2.15]}, "own_bonds_Å": {"C2–C6": 1.52, "C6–C8": 1.46, "C8–C9": 1.45, "C9–C11": 1.43, "C11–C13": 1.45, "C13–C15": 1.43, "C8–C17": 1.46, "C15–C17": 1.46}, "bader_charge_e": -0.67, "bader_charges_e": {"Ru1": -0.12, "C2": 0.03, "C6": -0.13, "C8": -0.06, "C9": -0.12, "C11": -0.1, "C13": -0.11, "C15": -0.11, "C17": -0.12}, "work_function_eV": {"clean": 5.2, "with_it": 3.95}, "d_band_centre_of_the_bonded_atoms_when_clean_eV": -1.38, "largest_move_of_a_slab_atom_Å": 0.2, "wavenumbers_cm-1": "48i 72 80 102 103 194 198 226 244 281 298 308 410 416 477 495 516 561 630 706 726 766 802 831 846 890 905 944 960 970 1021 1063 1109 1112 1160 1244 1294 1338 1340 1349 1380 1399 1417 1422 1436 2758 2890 2956 2959 2982 2993 3035 3058 3071", "structure_Å": "Ru1 0.00 0.00 1.73; C2 -6.08 4.44 2.78; H3 -6.84 5.20 2.57; H4 -5.10 4.92 2.60; H5 -6.14 4.18 3.85; C6 -6.31 3.22 1.91; H7 -7.35 2.84 2.03; C8 -5.36 2.12 1.94; C9 -3.95 2.36 2.21; H10 -3.65 3.33 2.61; C11 -3.03 1.28 2.20; H12 -2.01 1.48 2.55; C13 -3.48 -0.11 2.20; H14 -2.85 -0.86 2.68; C15 -4.87 -0.36 2.03; H16 -5.28 -1.32 2.36; C17 -5.81 0.73 1.86; H18 -6.84 0.54 2.20; Ru(s) -0.88 2.00 -0.25; Ru(s) -0.95 -0.72 -0.32; Ru(s) 1.29 -2.03 0.05; Ru(s) 1.38 0.64 0.00; Ru(s) -5.83 3.41 -0.22; Ru(s) -3.45 2.12 0.12; Ru(s) -3.55 -0.76 0.10; Ru(s) -5.81 0.68 -0.29"}}, "doubts": ["Some of these results are doubtful; see the notes after them."], "notes_on_the_results": {"doubts": ["Ru(cyclo[C(CHCH3)CHCHCHCHCH])* has a ring that lies on the slab, and holds its Ru by only one carbon, so it's well on the way to splitting."]}, "run_times": ["a search for a fragment's poses with the learned potential PET-MAD (74 atoms): 881 s on 16 vCPUs (AMD EPYC).", "a search for a step's saddles with the learned potential PET-MAD (74 atoms): 1,604 s on 16 vCPUs (AMD EPYC).", "rev-vdW-DF2 search for a saddle and its ends in our DFT code, with the learned potential PET-MAD choosing the steps, 3 runs (74 atoms): 732 to 5,012 s each on 16 vCPUs (AMD EPYC, Intel Xeon).", "rev-vdW-DF2 relaxation of a slab in our DFT code (56 atoms): 27 s on 16 vCPUs (AMD EPYC).", "rev-vdW-DF2 single point on a slab in our DFT code, with a search for lower electronic states, 3 runs (56 to 74 atoms): 19 to 674 s each on 16 vCPUs (AMD EPYC, Intel Xeon).", "r²SCAN+rVV10 single point on a slab in our DFT code, with a search for lower electronic states, 2 runs (56 to 74 atoms): 107 to 376 s each on 16 vCPUs (AMD EPYC).", "optB88-vdW single point on a slab in our DFT code, with a search for lower electronic states, 2 runs (56 to 74 atoms): 68 to 156 s each on 16 vCPUs (Intel Xeon).", "RPBE single point on a slab in our DFT code, with a search for lower electronic states, 2 runs (56 to 74 atoms): 29 to 32 s each on 16 vCPUs (AMD EPYC).", "searches for saddles and their ends with a learned potential, and not DFT (74 atoms): 21 s on one shared H100.", "rev-vdW-DF2 relaxation of a held top in our DFT code, with the learned potential PET-MAD choosing the steps, 2 runs (74 atoms): 57 to 249 s each on 16 vCPUs (AMD EPYC, Intel Xeon).", "rev-vdW-DF2 force constants of an adsorbate by finite differences in our DFT code, 3 runs (74 atoms): 455 to 755 s each on 16 vCPUs (AMD EPYC, Intel Xeon)."]}